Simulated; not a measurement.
{"formula": "BiGaO3", "space_group": "Pmc2_1", "property": "large polarons", "method": {"name": "r²SCAN, by Fröhlich's model and Feynman's solution of it, from the band masses, the Born charges and the vibrations at Γ", "program": "dft", "known_error": "In our tests on six simple semiconductors and halides, the electrons' coupling lay within 20% of the value that follows from measurements in five (listed by Devreese, arXiv:cond-mat/0004497) and was half of it in CuCl (whose measured phonon we took from memory), and holes, edges of d or f bands and compounds of Pb, Bi or Po weren't tested."}, "notes": ["Spin–orbit coupling is left out. Where an edge is made of the levels of Bi, other than s levels, it can change that carrier's mass severalfold, and the other values change with the mass.", "Masses are in electron masses, at the polar phonons' energy from each band edge, and α is the Fröhlich coupling. The model leaves out short-range forces, which can trap a carrier whatever its α.", "Here k is in the reciprocal vectors of the cell that is given.", "The remaining notes are on the crystal's structure and ground state.", "With spin–orbit coupling a gap in r²SCAN is usually too narrow, so it needn't be nearer the real one than the gap without."], "caution": "The crystal's structure or ground state is in some doubt; see the notes after the results.", "structure": {"cell": {"a": 3.641, "b": 5.855, "c": 6.032}, "sites": [["Bi", "2a", 0, 0.1735, 0], ["Ga", "2b", 0.5, 0.3084, 0.4327], ["O", "2a", 0, 0.2294, 0.3598], ["O", "2b", 0.5, 0.0381, 0.6175], ["O", "2b", 0.5, 0.4377, 0.1147]], "relaxed_in": "r²SCAN", "starting_structure": "a calculated one from the Alexandria database"}, "values": {"electron_frohlich_coupling": 1.88, "electron_polaron_binding_meV": 99, "electron_polaron_mass_m_e": 0.63, "hole_frohlich_coupling": 3.02, "hole_polaron_binding_meV": 162, "hole_polaron_mass_m_e": 2.2, "mean_longitudinal_polar_phonon_meV": 51}, "ground_state": {"method": "r²SCAN", "program": "dft", "energy_above_hull_meV_per_atom": 42, "magnetic_order": "none"}, "notes_on_the_results": {"notes": ["ε∞ is 5.15 and ε₀ is 49.6, and 1/ε∞ − 1/ε₀, as a mean over directions, is 0.166. The longitudinal polar modes that screen most lie between 16 and 83 meV. One mean stands for them only roughly.", "Electrons, at a point near k = (0, 0.48, 0.38): the conductivity mass is 0.44, and α uses ⟨√m⟩² = 0.44. Summed over the polar modes, α is 1.88, and with a mean phonon of 51 meV the length √(ħ/2mω) is 13.0 Å. The polaron is bound by 98.6 meV, and its mass is 0.63.", "Holes, at the zone-boundary point k = (0.5, 0, 0): the conductivity mass is 1.1, and α uses ⟨√m⟩² = 1.1. Summed over the polar modes, α is 3.02, and with a mean phonon of 51 meV the length √(ħ/2mω) is 8.1 Å. The polaron is bound by 162 meV, and its mass is 2.2. Another valley at a point near k = (0, 0.48, 0), 0.08 eV further from the gap, is left out.", "The remaining notes are on the crystal's structure and ground state.", "Another structure of this formula, a measured one (COD 4002370) in space group Pcca, lies 26 meV per atom below the crystal.", "Without spin–orbit coupling, a wide gap in r²SCAN of an oxide of Bi is typically within about 10% of the measured edge of absorption."]}, "run_times": {"this_property": ["r²SCAN DFPT Γ-point phonons, permittivity and Born charges with their ground state (10 atoms, 72 k-points, further k-points of its own for the field's response): 18 s on 16 vCPUs (AMD EPYC).", "r²SCAN DFPT Γ-point phonons with their ground state (10 atoms, 300 k-points): 31 s on 16 vCPUs (AMD EPYC).", "r²SCAN single point with band energies (10 atoms, 72 k-points, bands at 204 k-points): 6 s on 16 vCPUs (AMD EPYC).", "r²SCAN single point with band energies, 5 runs (10 atoms, 72 k-points): from 4 s (bands at 14 k-points) to 12 s (bands at 11 k-points) on 4 vCPUs, summing to 47 s.", "Together these used 18 vCPU-minutes."]}}